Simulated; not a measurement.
{"formula": "Lu2Ti4O11", "space_group": "C2/c", "property": "band gap under pressure", "method": {"name": "r²SCAN, from cells of slightly less and more volume with the shape and atoms relaxed, at 0 K", "program": "dft", "known_error": "In our tests of r²SCAN on nine mostly stiff crystals without moments, the gap's dE/d ln V was on average 1.0 eV from the measured one and its dE/dP 7 meV per GPa, though a soft crystal's error per GPa can be many times that."}, "notes": ["The remaining notes are on the crystal's structure and ground state.", "In a wide-gap oxide of Ti, V, Nb, Ta, Mo or W, the gap in r²SCAN is typically 0 to 15% below the measured edge of absorption, by our tests."], "structure": {"cell": {"a": 13.235, "b": 4.991, "c": 12.79, "beta": 111.08}, "sites": [["Lu", "8f", 0.1883, -0.0021, 0.1156], ["Ti", "8f", 0.0319, 0.4815, 0.4031], ["Ti", "8f", 0.1118, 0.0161, 0.8236], ["O", "4e", 0, 0.6819, 0.25], ["O", "8f", 0.0427, 0.1607, 0.1681], ["O", "8f", 0.0763, 0.3504, 0.5551], ["O", "8f", 0.1275, 0.2024, 0.9545], ["O", "8f", 0.1641, 0.3103, 0.39], ["O", "8f", 0.2202, 0.1539, 0.7885]], "relaxed_in": "r²SCAN", "starting_structure": "a guess, made by putting other elements into another crystal's structure, and relaxing or resizing it with learned potentials"}, "values": {"gap_slope_with_pressure_meV_per_GPa": 10.6, "gap_slope_with_log_volume_eV": -1.77, "least_direct_gap_slope_with_log_volume_eV": -1.63, "hydrostatic_bulk_modulus_GPa": 167}, "ground_state": {"method": "r²SCAN", "program": "dft", "energy_above_hull_meV_per_atom": 5, "band_gap_eV": 3.54, "magnetic_order": "none"}, "notes_on_the_results": {"notes": ["With 2% less and more volume (steps of 0.02 in ln V), and the shape and atoms relaxed, the pressure changes by +3.46 and −3.23 GPa, which is a bulk modulus of 167 GPa. Each 1% of volume changes a by 0.42%, b by 0.20% and c by 0.37%, and the angles too.", "The r²SCAN gap changes by +35 meV when squeezed and by −36 meV when stretched, so dE/d ln V is −1.77 eV and dE/dP is 10.6 meV per GPa.", "The least direct gap changes by +33 meV when squeezed and by −32 meV when stretched, so its dE/d ln V is −1.63 eV and its dE/dP is 9.7 meV per GPa."]}, "run_times": {"this_property": ["r²SCAN relaxation in a fixed cell, 9 runs (34 atoms, 120 k-points): from 39 s (3 steps) to 66 s (6 steps) on 16 vCPUs (AMD EPYC), summing to 8.1 min.", "r²SCAN single point with band energies, 3 runs (34 atoms, 30 k-points, bands at 28 k-points): 13 to 18 s each on 16 vCPUs (AMD EPYC), summing to 45 s.", "Together these used 2.4 vCPU-hours."]}}